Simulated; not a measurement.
{"formula": "PrAs", "space_group": "Fm-3m", "property": "dilute substitutional solute", "of": {"solute": "Hf"}, "method": {"name": "r²SCAN+rVV10 supercell, relaxed in a fixed cell and corrected for its strain", "program": "our DFT code", "known_error": "In pure non-magnetic metals, plain r²SCAN missed 22 measured heats of solution by 0.13 eV on average and up to 0.5, 32 changes of volume by 0.6 Å³ and up to 3.8, with transition metals' the worst, and 18 bindings with a vacancy by 0.07 eV and up to 0.2, and all three heats at saturation were 0.3 to 0.7 eV too high; no compound was checked."}, "notes": ["One atom of Hf took the place of one of Pr or As in a supercell of 54 atoms that repeats every 12.9 Å, and the atoms were relaxed in the fixed cell. Each of two unlike sites was calculated.", "The remaining notes are on the crystal's structure and ground state.", "Pr is calculated as trivalent, with its 4f electrons held in the core, so their moment and levels are left out. Its PAW file is pslibrary's, regenerated with an added f projector that was set by agreement with VASP."], "structure": {"cell": {"a": 6.068}, "sites": [["Pr", "4a", 0, 0, 0], ["As", "4b", 0.5, 0.5, 0.5]], "relaxed_in": "r²SCAN+rVV10", "starting_structure": "a measured one from the Crystallography Open Database"}, "values": {"replaces": "Pr", "heat_of_solution_from_its_element_eV": -2.09, "chemical_potential_of_the_replaced_atom_for_that_heat_from_its_element_eV": -3.55, "heat_of_solution_at_saturation_eV": 0.25, "change_of_volume_Å3_per_solute_atom": -20.1, "strongest_binding_with_a_neighbouring_vacancy_eV": null}, "ground_state": {"method": "r²SCAN+rVV10", "program": "our DFT code", "energy_above_hull_meV_per_atom": 0, "magnetic_order_without_4f_moments": "none"}, "notes_on_the_results": {"notes": ["With a vacancy of As at 3.03 Å, a check fails. It seems to shift the Fermi level of so small a supercell, which can make its energy far too high. So any figure below for the binding energy is only as calculated, and doesn't count as a value.", "Its heat of solution on Pr is −2.09 eV, counted from hcp Hf (space group P6_3/mmc), so dissolving it gives off heat. That is for the growth of the host that favours the solute most, with a chemical potential, counted from the element at 0 K, of −3.55 eV for Pr, in equilibrium with solid PrAs₂ from the Materials Project. The heat would be 4.52 eV on As, in the growth that favours each. So those differences needn't be site preferences. The Hf prefers the site of Pr to that of As by 10.15 eV where the host is grown poorest in Pr, and the site of Pr to that of As by 3.06 eV where it is poorest in As. At saturation the heat on Pr is 0.25 eV, with chemical potentials, counted from the elements at 0 K, of −0.54 eV for Hf and −1.75 eV for Pr, in equilibrium with solid HfAs from the Materials Project. The higher the heat at saturation, the less dissolves.", "With the Hf on Pr, relaxing moves the nearest atoms: 6 As by 0.18 Å inwards. The Hf stays on the site, and as nearest neighbours has 6 As at 2.85 Å. By the cell's stress and the host's bulk modulus, each atom of Hf would shrink the crystal by 20.1 Å³, or 72% of a mean atom's volume. For the fixed cell's strain, 0.04 eV has been taken off its energy there. For a large misfit, larger cells changed the heats by up to 0.2 eV in our three tests, and may change them by more. This state has no moments, and no run started with one on the solute.", "On As the Hf would change the volume by +2.9 Å³, and has 6 Pr at 3.17 Å.", "Its binding energy with a vacancy of Pr at 4.29 Å is 0.43 eV, so they attract. There the Hf, which is on Pr, moves 0.04 Å towards the empty site. With other neighbours it is −0.11 eV for As at 3.03 Å. Each is counted from the solute and the vacancy in cells of their own, with every cell corrected for its strain. A lone vacancy takes 3.54 eV on As and 3.72 eV on Pr, in the growth for which the heat of solution is given.", "No site between the atoms was calculated. Each cell was relaxed again after the Hf, or a lone vacancy's neighbour, had been pushed 0.3 Å off its place, so that no symmetry could hold it. That gained no more than 0.02 eV. A lower form may still have been missed. Zero-point motion and the entropy of vibrations are left out. The 4f electrons of Pr are held in the core, so their moments are left out, and their number can't change."]}, "run_times": {"this_property": ["Choice of a supercell: 4 s on 16 vCPUs (AMD EPYC).", "Our DFT code, r²SCAN+rVV10 single point, 3 runs (2 atoms, 15×15×15 k-mesh): 11 to 12 s each on 4 vCPUs (Intel Xeon), summing to 35 s.", "Our DFT code, r²SCAN+rVV10 single point, 6 runs (5×5×5 k-mesh): from 19 s to 6.5 min (both of those: 53 atoms) on 16 vCPUs, summing to 12 min.", "Our DFT code, r²SCAN+rVV10 relaxation in a fixed cell, 18 runs (16 k-points): from 12 s (53 atoms, 4 steps) to 4.0 min (54 atoms, 5 steps) on 16 vCPUs, summing to 21 min.", "Together these used 9.0 vCPU-hours.", "Its runs, timed or not, include those on the perfect crystal, but not any shared ones behind its elements' energies and its competing phases."]}}